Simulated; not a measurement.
{"formula": "Ti2SnO6", "space_group": "P-31m", "property": "Seebeck coefficient against doping and temperature", "of": {"carriers": "electrons"}, "method": {"name": "Boltzmann equation at a constant relaxation time, on HSE06's bands with spin–orbit coupling, as our own script fitted them to its levels and r²SCAN's", "program": "The DFT code and BoltzTraP2 26.3.1", "known_error": "In our only tests with gaps over 1 eV in r²SCAN, on three oxides and TiCoSb, whose gaps reach 2.2 eV, it fell short of all 14 measured coefficients, typically by a third."}, "notes": ["BoltzTraP2 interpolated the bands from 139 k-points that symmetry leaves distinct, and misses further points near the edges by about 1 meV.", "Each mass is that of one parabolic band with as many electrons and the same conductivity or Seebeck coefficient.", "The values without an axis are for grains of all orientations side by side.", "While one sign of carrier conducts, the coefficient depends on how the relaxation time changes with energy, and not on its length. The second set of values has scattering in proportion to the density of states, which in doped crystals missed measurements by more, nearly always falling short, and sometimes had the wrong sign.", "The highest power factor is sought among the dopings of 10¹⁷ to 10²¹ per cm³ that give the coefficient the carriers' own sign, and leave the Fermi level within 0.5 eV of the gap.", "Doping only moves the Fermi level in the static crystal's bands, which is crude at 10²¹ per cm³. Phonon drag and polarons are left out, and whether the crystal can be so doped or so heated isn't calculated.", "The remaining notes are on the crystal's structure and ground state.", "The gap in r²SCAN is typically 20 to 30% too narrow, by our tests."], "values": {"net_doping_per_cm3": [1e+18, 1e+19, 1e+20, 1e+21], "seebeck_coefficient_microvolt_per_K": {"300 K": [-528, -331, -150, -42], "600 K": [-620, -422, -231, -84], "900 K": [-678, -480, -286, -122]}, "seebeck_coefficient_with_scattering_by_density_of_states_microvolt_per_K": {"300 K": [-476, -281, -109, -15], "600 K": [-565, -367, -178, -34], "900 K": [-616, -418, -224, -59]}, "seebeck_coefficient_by_axis_microvolt_per_K": {"a": {"300 K": [-527, -330, -149, -41], "600 K": [-619, -421, -229, -83], "900 K": [-677, -479, -284, -122]}, "c": {"300 K": [-530, -333, -152, -44], "600 K": [-624, -427, -235, -87], "900 K": [-682, -484, -290, -124]}}, "conductivity_over_relaxation_time_1e18_per_ohm_m_s": {"300 K": [0.034, 0.34, 3.3, 28], "600 K": [0.032, 0.32, 3.1, 27], "900 K": [0.029, 0.29, 2.9, 25]}, "conductivity_over_relaxation_time_by_axis_1e18_per_ohm_m_s": {"a": {"300 K": [0.037, 0.37, 3.6, 30], "600 K": [0.035, 0.35, 3.4, 29], "900 K": [0.032, 0.32, 3.1, 27]}, "c": {"300 K": [0.027, 0.27, 2.6, 24], "600 K": [0.026, 0.26, 2.5, 23], "900 K": [0.024, 0.24, 2.4, 22]}}, "fermi_level_above_the_conduction_band_bottom_eV": {"300 K": [-0.09, -0.03, 0.05, 0.25], "600 K": [-0.24, -0.12, 0.01, 0.23], "900 K": [-0.42, -0.24, -0.05, 0.21]}, "conductivity_mass_in_electron_masses": {"300 K": [0.83, 0.84, 0.85, 1.0], "600 K": [0.89, 0.89, 0.9, 1.1], "900 K": [0.96, 0.96, 0.97, 1.1]}, "seebeck_mass_in_electron_masses": {"300 K": [1.3, 1.3, 1.3, 1.4], "600 K": [1.3, 1.3, 1.3, 1.5], "900 K": [1.4, 1.4, 1.4, 1.5]}, "highest_power_factor_over_relaxation_time_1e10_W_per_m_K2_s": {"300 K": 7.5, "600 K": 20, "900 K": 38}, "doping_at_that_power_factor_per_cm3": {"300 K": 1e+20, "600 K": 4e+20, "900 K": 9e+20}, "seebeck_coefficient_at_that_power_factor_microvolt_per_K": {"300 K": -137, "600 K": -134, "900 K": -126}, "gap_of_these_bands_eV": 3.47}, "structure": {"cell": {"a": 5.012, "c": 4.449}, "sites": [["Ti", "2c", "1/3", "2/3", 0], ["Sn", "1b", 0, 0, 0.5], ["O", "6k", 0.3435, 0, 0.2356]], "relaxed_in": "r²SCAN", "starting_structure": "a calculated one from the Alexandria database"}, "ground_state": {"method": "r²SCAN", "program": "dft", "energy_above_hull_meV_per_atom": 45, "magnetic_order": "none"}, "notes_on_the_results": {"notes": ["The bands are r²SCAN's, corrected by a fit to HSE06's own levels at 50 k-points. Near the edges the fit misses a point that is left out of it by about 3 meV, on average.", "The bands have a gap of 3.47 eV, against a gap of 2.42 eV in r²SCAN with spin–orbit coupling.", "Within 0.3 eV of their bottom, the conduction bands have minima at a point near k = (0.33, 0.33, 0.3) (2 valleys). Here k is in the reciprocal axes of the conventional cell. Valleys with a barrier of under 15 meV between them count as one."]}, "run_times": {"this_property": ["r²SCAN+SOC single point with band energies, 2 runs (9 atoms, 5×5×5 k-mesh): 10 s (bands at 70 k-points) and 14 s (bands at 98 k-points) on 16 vCPUs (AMD EPYC).", "r²SCAN+SOC single point with band energies, 3 runs (9 atoms, 5×5×5 k-mesh): from 10 s (bands at 3 k-points) to 12 s (bands at 8 k-points) on 4 vCPUs (AMD EPYC), summing to 34 s.", "Gaussian-process model of a hybrid's correction to the bands, 3 runs: 1 s each on 4 vCPUs (AMD EPYC), summing to 3 s.", "HSE06+SOC single point with band energies, 2 runs (9 atoms, 4×4×4 k-mesh, light settings): 55 s (bands at 16 k-points) and 64 s (bands at 21 k-points) on 16 vCPUs (AMD EPYC).", "BoltzTraP2, band interpolation and Boltzmann transport (9 atoms, 8 bands, 139 irreducible k-points): 8 s on 4 vCPUs (AMD EPYC).", "BoltzTraP2, band interpolation and search for valleys (9 atoms, 8 bands, 139 irreducible k-points): 4 s on 4 vCPUs (AMD EPYC).", "Together these used 41 vCPU-minutes."]}}